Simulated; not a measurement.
{"formula": "K2ReF7", "space_group": "C2/c", "property": "relaxed structure and formation energy", "method": {"name": "r²SCAN", "program": "dft", "known_error": "On oxides and halides in our tests, it missed measured formation enthalpies by 0.07 eV per atom and volumes by 1% on average. Its competing phases and elements may have used any of our builds. Put on one zero, their energies agreed within 0.13 meV per atom in nine of ten, but about one magnetic run in fifty ended in another state."}, "notes": ["The values with spin–orbit coupling rest on a further run, with no atom moved and the spins started along c. All the others leave it out.", "The hull is built from a list of measured and predicted phases of these elements, in the same method. Most of those were relaxed by a learned potential and then loosely by DFT, which in a few left the potential's cell as it was.", "In our tests the cohesive energies of 22 transition metals missed by 0.4 eV per atom on average, and a compound carries its elements' errors in proportion.", "A label such as F1 counts that element's sites, in the structure's order.", "The formation energy is relative to bcc K, hcp Re and F₂ molecules.", "With spin–orbit coupling a gap in r²SCAN is usually too narrow, so it needn't be nearer the real one than the gap without.", "The magnetic orders were compared without spin–orbit coupling, which is strong on Re, and can change which is lowest.", "r²SCAN can choose the wrong magnetic order, or give one to a crystal that really has none."], "caution": "Some of these results are doubtful; see the notes after them.", "structure": {"cell": {"a": 13.401, "b": 6.344, "c": 9.728, "beta": 132.13}, "sites": [["K", "8f", 0.1552, 0.1633, 0.2334], ["Re", "4e", 0, 0.7003, 0.25], ["F", "4e", 0, 0.3938, 0.25], ["F", "8f", 0.0809, 0.0472, 0.9087], ["F", "8f", 0.1055, 0.3005, 0.6789], ["F", "8f", 0.1564, 0.3911, 0.9968]], "relaxed_in": "r²SCAN", "before_relaxation": {"source": "a calculated one from the Alexandria database", "space_group": "C2/c", "cell": {"a": 13.509, "b": 6.561, "c": 9.851, "beta": 130.13}, "sites": [["K", "8f", 0.1543, 0.1499, 0.233], ["Re", "4e", 0, 0.6937, 0.25], ["F", "4e", 0, 0.3919, 0.25], ["F", "8f", 0.0764, 0.0579, 0.9042], ["F", "8f", 0.1174, 0.3009, 0.6961], ["F", "8f", 0.1438, 0.3962, 0.9924]]}}, "values": {"formation_energy_eV_per_atom": -2.74, "energy_above_hull_meV_per_atom": 30, "cohesive_energy_eV_per_atom": 4.28, "band_gap_eV": 2.16, "gap_is_direct": false, "least_direct_gap_eV": 2.17, "density_g_per_cm3": 4.3, "volume_Å3_per_atom": 15.33, "magnetic_order": "antiferromagnetic", "kind_of_order_is_decided_in_this_method": false, "net_moment_μB_per_formula_unit": 0.0, "formation_energy_with_spin_orbit_eV_per_atom": -2.733, "band_gap_with_spin_orbit_eV": 1.89, "dimensions_of_bonding": 3, "is_polar": false, "nearest_neighbours_Å": {"Re–F": 1.93, "K–F": 2.63}, "neighbours": {"K": "9 F at 2.63 to 3.20 Å [1 more F at 3.44 Å]", "Re": "7 F at 1.93 to 1.97 Å [ReF₇ pentagonal bipyramid]", "F1": "1 Re at 1.94 Å and 2 K at 2.63 Å", "F2": "1 Re at 1.97 Å and 3 K (1 at 2.70, 1 at 2.80 and 1 at 2.82 Å)", "F3": "1 Re at 1.95 Å and 3 K (1 at 2.72, 1 at 2.98 and 1 at 3.20 Å)", "F4": "1 Re at 1.93 Å and 2 K at 2.71 and 2.73 Å"}, "shortest_distances_of_other_pairs_Å": {"K–Re": 3.66, "K–K": 3.94}, "lowest_mixture_of_other_formulas": [{"formula": "K2ReF8", "space_group": "Pnma", "share_of_atoms": 0.55, "formation_energy_eV_per_atom": -2.739, "structure_is_from": "the Materials Project"}, {"formula": "K2ReF6", "space_group": "P-3m1", "share_of_atoms": 0.45, "formation_energy_eV_per_atom": -2.774, "structure_is_from": "the Materials Project"}], "energy_above_that_mixture_meV_per_atom": 15}, "notes_on_the_results": {"notes": ["DFT reaches this structure both by itself and after a learned potential has taken the relaxation's first steps. No distortion of lower symmetry was looked for, except any that an order of spins or orbitals brings, so the crystal may be unstable against one.", "The lowest orders that were compared lie within 1 meV per magnetic atom of each other, so in this method the crystal would order only below about 10 K, if at all, unless other pairs of spins couple more strongly.", "The crystal lies 30 meV per atom above another structure of this formula, one built by analogy with a form of K₂NbF₇, in space group P2_1/c. That structure has a formation energy of −2.771 eV per atom and 15.4 Å³ per atom, and is listed with 40 atoms in its primitive cell. On its own mesh of k-points, that structure's gap is 2.2 eV in r²SCAN (a full calculation may find another magnetic order, and a gap that differs by about 1 eV).", "The magnetic order is undecided, since the lowest states are too close to rank with confidence.", "The gap depends on the order: in r²SCAN and on the same k-points, another state, with a net moment of 2.0 μB per formula unit, has a gap that is 0.06 eV narrower.", "The band gap is indirect, from Γ to the zone-boundary point k = (0.5, 0.5, 0). The least direct gap lies at the zone-boundary point k = (0.5, 0.5, 0). Here k is in the reciprocal axes of the conventional cell.", "Without a U, the gap in r²SCAN of a compound with moments on an open d shell can be several times too narrow."]}, "run_times": {"relaxation_and_ground_state": ["The learned potential PET-MAD, first guess at the structure, which DFT may not use (20 atoms): 16 s on 4 vCPUs (AMD EPYC).", "r²SCAN single point, 8 runs (20 atoms): from 9 s (24 k-points, light settings) to 29 s (36 k-points, spin-polarised) on 4 vCPUs (Intel Xeon), summing to 2.5 min.", "r²SCAN single point, 10 runs (spin-polarised): from 9 s (40 atoms, 12 k-points, light settings) to 36 s (20 atoms, 144 k-points) on 16 vCPUs, summing to 2.4 min.", "r²SCAN relaxation, 2 runs (20 atoms, spin-polarised, 6 steps): 11 s (18 k-points) and 14 s (36 k-points) on 16 vCPUs (Intel Xeon).", "r²SCAN single point with band energies, 3 runs (20 atoms, spin-polarised): from 16 s (24 k-points, bands at 10 k-points) to 50 s (144 k-points, bands at 84 k-points) on 16 vCPUs (Intel Xeon), summing to 1.8 min.", "r²SCAN+SOC single point with band energies, 2 runs (20 atoms, 24 k-points): 25 s (with a search for the band edges over many further k-points) and 36 s (bands at 10 k-points) on 16 vCPUs.", "Together these used 1.7 vCPU-hours."]}}